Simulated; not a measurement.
{"formula": "HfZrSb", "space_group": "Pnma", "property": "electric field gradients and quadrupole couplings", "method": {"name": "r²SCAN", "program": "dft", "known_error": "In our tests on 74 crystals, 83 quadrupole couplings of various elements lay typically 10% from the measured ones, and within 25% four times in five, though small ones can be far off."}, "notes": ["The gradients are for atoms at rest. Vzz is the tensor's principal value of largest size. A coupling is the size of eQVzz/h, for the isotope's tabulated quadrupole moment Q (Stone, IAEA, INDC(NDS)-0833, 2021).", "Spin–orbit coupling is left out, which can move the gradients at and beside Hf and Sb. In our tests it moved some heavy elements' by next to nothing, and Bi's in Bi₂Se₃ by over half."], "caution": "Some of these results are doubtful; see the notes after them.", "values": {"sites": {"Hf": {"Vzz_1e21_V_per_m2": 9.56, "asymmetry": 0.57, "isotope": "177Hf", "quadrupole_coupling_size_MHz": 779, "highest_NQR_line_MHz": 161}, "Zr": {"Vzz_1e21_V_per_m2": 3.42, "asymmetry": 0.89, "isotope": "91Zr", "quadrupole_coupling_size_MHz": 14.6, "highest_NQR_line_MHz": 3.92}, "Sb": {"Vzz_1e21_V_per_m2": 7.11, "asymmetry": 0.12, "Vzz_axis": "at 81° to its shortest bond (to Hf)", "isotope": "121Sb", "quadrupole_coupling_size_MHz": 93.4, "highest_NQR_line_MHz": 27.9}}}, "structure": {"cell": {"a": 7.433, "b": 3.894, "c": 9.239}, "sites": [["Hf", "4c", 0.1314, 0.25, 0.0659], ["Zr", "4c", 0.0567, 0.25, 0.6744], ["Sb", "4c", 0.2395, 0.25, 0.3659]], "relaxed_in": "r²SCAN", "starting_structure": "a calculated one from the Alexandria database"}, "ground_state": {"method": "r²SCAN", "program": "dft", "energy_above_hull_meV_per_atom": 3, "magnetic_order": "none"}, "notes_on_the_results": {"notes": ["Among the atoms of Sb, Vzz lies along 2 different directions.", "By Löwdin's projections, Sb's p orbital along the axis of Vzz holds 1.22 electrons, and the two across it 1.24 each on average. These counts move charge from anions to cations, so they compare only between sites with like neighbours, and to about 0.03 electron. In our tests an imbalance of under 0.2 electron followed the gradient poorly.", "At Hf and Zr, a coarser mesh of k-points may change the gradient by up to a quarter, or by 0.04 × 10²¹ V/m² where it is small.", "Where the asymmetry is near 1, Vzz's sign and axis say little."]}, "run_times": {"this_property": ["r²SCAN single point with electric field gradients (12 atoms, 720 k-points): 25 s on 16 vCPUs (AMD EPYC).", "r²SCAN single point with electric field gradients (12 atoms, 320 k-points): 46 s on 4 vCPUs (AMD EPYC).", "r²SCAN single point (12 atoms, 320 k-points): 67 s on 4 vCPUs (AMD EPYC).", "Together these used 14 vCPU-minutes."]}}